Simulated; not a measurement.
{"subject": "Diffusion of one Mo adatom on Co(0001) with a quarter monolayer of I", "series": ["Adatoms on Co(0001) with a quarter monolayer of I, in which the adatom changes", "Mo adatoms on Co(0001), with a quarter monolayer of an adsorbate, in which the adsorbate changes"], "substrate": "The cell has Co₆₄I₄ and one adatom, in 10.06 × 10.06 Å at 60°, and is 24.0 Å high. It was cut from the hcp crystal (a = 2.516 Å in RPBE, and r²SCAN+rVV10's c/a of 1.626), with close-packed rows along x, and its lowest 32 atoms are held. The added element's arrangement is a chosen model, p(2×2) and begun in the hcp hollows, and wasn't compared with others, such as mixed, clustered or misfitted ones. In RPBE the slab's moments of over 0.3 μB are all parallel. The clean slab was relaxed in each semilocal method, also from one random shake, which found nothing lower by over 0.02 eV. No other reconstruction was tried, whatever the real face does.", "method": {"RPBE": "Plane-wave PAW in the DFT code, with a cutoff of 420 eV (the middle of a smooth one), 3 × 3 k-points centred on Γ, Gaussian smearing of 0.15 eV extrapolated to zero, and a dipole correction. Spin is collinear, with a free moment. Each site and saddle is converged to 0.03 eV/Å on DFT's own forces, and each saddle's DFT curvature along its path is negative or nearly zero, unless a doubt says otherwise. Forces had an SCF tolerance of 1e-6 eV an atom, which is looser than the default. Each energy had the default, and the program's search for lower electronic states. In a magnetic slab that search keeps the order of the slab's moments.", "r²SCAN+rVV10": "Converged in the same way at its own lattice constant (-2.1%), with a cutoff of 510 eV. RPBE's points didn't give its barriers, so it had a search of its own, from those paths.", "search": "The learned potential PET-OMat-S v1.0.0, corrected to this case's 96 RPBE points, proposed the structures. From 9 unlike places it found 7 sites and traced 17 paths between sites. Exchange with the surface's atoms isn't covered. Every energy here is DFT's, but which sites a saddle joins, and the stability of each point in other directions, rest on that corrected potential.", "left_out": "The energies have no zero-point or thermal part, and no spin–orbit coupling. The cell is neutral, and the surface has no defects but those named."}, "known_errors": ["No measurement on a strained, capped, alloyed or partly covered metal was compared. Against 87 measured barriers on flat faces, mostly of metals, r²SCAN+rVV10's median error is 26% (0.08 eV), more often too high than too low, which misses our mark of 20%. Between cases that share an adatom or a substrate and differ by over 0.1 eV, it has the right order in 169 of 186 pairs, with a mean error of 47% of the mean difference. The measurements have errors too, and those of different laboratories sometimes differ severalfold. On the 67 that all three have, the median errors are 25% in r²SCAN+rVV10, 26% in PBEsol and 19% in RPBE.", "Against 26 measured adsorption energies of metal atoms, nearly all on metals, r²SCAN+rVV10's median error is 26% (0.53 eV; always guessing the measured median gives 15%), and it binds too strongly in 21. That misses our mark of 10%.", "A harder search from other starts, begun on another potential, was made for 24 random cases of this sort. It changed none of 31 barriers by over 0.03 eV, and 2 more had a value in only one of the searches. Rearranged structures are only met by chance, and it met one over 0.1 eV below the usual search's lowest in 1 of those cases. In one its lowest site was 1.6 eV (20%) higher.", "In 15 random cases on flat metals, two more layers with a finer k-mesh and more vacuum changed barriers by a mean of 0.01 eV (2% of their mean size) and at most 0.03 eV, and adsorption energies by a mean of 0.04 eV (1% or less of their mean size) and at most 0.14 eV. In 1 case the larger cell gave no barrier. In one more the two cells' lowest sites were unlike structures, 2.8 eV apart.", "In 11 random cases on flat metals, a wider cell changed barriers by a mean of 0.01 eV (3% of their mean size) and at most 0.07 eV, and adsorption energies by a mean of 0.04 eV (1% of their mean size) and at most 0.11 eV. In one more the two cells' lowest sites were unlike structures, 1.1 eV apart."], "meanings": "An adsorption energy is from the clean slab and the free atom, and is negative where the atom binds. A barrier for hopping is the highest saddle on the lowest route that was found from the adatom's lowest site to a copy of it, less that site's energy. A structure counts as rearranged, and not as a site, if an atom of the slab has left its place, or if the adatom lies over 2 Å below where it would touch the slab from above (by covalent radii). The capping I isn't counted in that height, so a site may lie between the caps or under them. At a site the I may have moved to the next hollow, but not off the slab.", "doubts": ["Some of these results are doubtful; see the notes after them."], "energies_eV": {"barrier for hopping, in the easiest direction": {"RPBE": 0.199, "r²SCAN+rVV10": 0.361}, "adsorption energy": {"RPBE": -3.577, "r²SCAN+rVV10": -3.718}}, "routes_in_RPBE": {"barrier for hopping, in the easiest direction": "Routes of this height span the whole plane. On the corrected potential one of them has 7 moves, of 1.4, 1.2, 1.4, 0.7, 0.8, 0.8 and 0.5 Å, and advances by (-2.5, 4.4) Å."}, "sites_and_saddles_in_RPBE": {"lowest site": {"nearest_neighbours_A": "1 Co at 2.22, 1 Co at 2.23, 1 Co at 2.66, 1 I at 2.71, 1 I at 2.77", "height_over_the_clean_slab's_outermost_atom_A": -0.52, "most_displaced_atom_of_the_slab": "I, by 1.15 Å, with its neighbours 1 Mo at 2.71 Å", "adatom's_Bader_charge_e": 0.69, "adatom's_Hirshfeld_moment_muB_along_the_top_layer's": -0.75, "change_in_the_work_function_eV": -0.06, "atoms_around_the_adatom_A": "Mo 0.00 0.00 0.00; Co 1.31 -0.21 -1.78; Co -1.33 -0.15 -1.79; Co -0.02 2.05 -1.70; I -0.69 -2.31 1.23; I 0.90 2.47 0.87; Co -0.03 -2.33 -1.64; Co 2.50 2.00 -1.75; Co -2.52 2.00 -1.72; Co 0.00 0.59 -3.72; Co 2.52 -2.35 -1.72; Co -2.51 -2.34 -1.77; Co 3.76 -0.17 -1.73; Co -3.77 -0.17 -1.79"}, "saddle of the hop": {"energy_over_the_lowest_site_eV": 0.199, "nearest_neighbours_A": "1 Co at 2.22, 1 Co at 2.29, 1 Co at 2.40, 1 I at 2.69", "height_over_the_clean_slab's_outermost_atom_A": -0.59, "most_displaced_atom_of_the_slab": "I, by 2.04 Å, with its neighbours 1 Mo at 2.69 Å", "adatom's_Bader_charge_e": 0.7, "adatom's_Hirshfeld_moment_muB_along_the_top_layer's": -1.11, "change_in_the_work_function_eV": 0.41, "adatom's_rough_share_of_the_motion_along_the_path": 0.51, "atoms_around_the_adatom_A": "Mo 0.00 0.00 0.00; Co 1.03 -0.92 -1.74; Co -0.33 1.48 -1.71; Co -1.57 -0.79 -1.63; I -0.67 -0.52 2.55; Co 2.13 1.34 -1.59; I 3.23 0.38 0.68; Co -0.32 -2.95 -1.69; Co -2.83 1.37 -1.60; Co -0.33 -0.08 -3.64; Co 3.47 -0.83 -1.66; Co 0.92 3.56 -1.65; Co 2.19 -3.01 -1.71"}}, "in_the_other_searches": {"r²SCAN+rVV10": {"lowest site": {"place": "the site atop an atom", "nearest_neighbours_A": "1 Co at 2.18", "size_of_the_adatom's_moment_muB": 2.15}, "saddle of the easiest hop": {"nearest_neighbours_A": "1 Co at 2.21, 1 Co at 2.40", "size_of_the_adatom's_moment_muB": 0.1}}}, "clean_surface": {"work_function_eV": {"RPBE": 4.38, "r²SCAN+rVV10": 4.54}, "largest_Hirshfeld_moment_of_an_atom_muB": {"RPBE": 1.83, "r²SCAN+rVV10": 1.89}}, "free_atom": {"moment_muB": {"RPBE": 6.0, "r²SCAN+rVV10": 6.0}}, "notes_on_the_results": {"doubts": ["The search met a structure in which the atom has gone beneath the surface, or displaced or reacted with its atoms, and which is 0.11 eV lower in r²SCAN+rVV10. So any barriers are those of a metastable adatom, and the barrier to that structure, which wasn't calculated, may be lower.", "In RPBE a path between sites that is lower than the hop leads down into a rearranged structure, on the corrected potential. It wasn't counted as a hop, so the atom may well sink or react before it hops, and no rates are given.", "At the saddle of the hop one Co–I bond has gone from 2.69 to 4.29 Å, with that I 2.69 Å from the adatom. So that barrier is of a move that breaks or stretches such a bond, and only the corrected potential says that it's remade afterwards."]}, "run_times": ["r²SCAN+rVV10 relaxation of a bulk metal in the DFT code (2 atoms): 14 s on 8 vCPUs (AMD EPYC).", "r²SCAN+rVV10 relaxation of a clean slab (68 atoms): 447 s on 16 vCPUs (AMD EPYC).", "RPBE relaxation of a bulk metal in the DFT code (2 atoms): 13 s on 8 vCPUs (AMD EPYC).", "RPBE relaxation of a clean slab, 2 runs (68 atoms): 43 to 467 s each on 16 vCPUs (AMD EPYC, Intel Xeon).", "search for sites and paths on the learned potential PET-OMat-S v1.0.0 (69 atoms): 398 s on 8 vCPUs (AMD EPYC).", "RPBE single points that steer the search in the DFT code, 24 runs (69 atoms): 136 to 931 s each on 16 vCPUs (AMD EPYC, AMD EPYC 9755, Intel Xeon).", "search for sites and paths on the learned potential PET-OMat-S v1.0.0, corrected to the DFT points so far, 12 runs (69 atoms): 152 to 720 s each on 8 vCPUs (AMD EPYC, Intel Xeon).", "RPBE points that settle a minimum, and its search for lower states, in the DFT code, 5 runs (69 atoms): 405 to 1,824 s each on 16 vCPUs (AMD EPYC 9755, Intel Xeon).", "RPBE points that settle a saddle, and its search for lower states, in the DFT code, 8 runs (69 atoms): 361 to 883 s each on 16 vCPUs (AMD EPYC, Intel Xeon, Intel Xeon 6975P-C).", "search for sites and paths on the learned potential PET-OMat-S v1.0.0, corrected to the DFT points so far (69 atoms): 321 s on 16 vCPUs (AMD EPYC).", "RPBE single point of a clean slab, with the search for lower states, in the DFT code (68 atoms): 254 s on 16 vCPUs (Intel Xeon).", "RPBE states of a free atom in the DFT code (1 atoms): 9 s on 8 vCPUs (AMD EPYC).", "RPBE single points for the adatom's vibrations in the DFT code, 2 runs (69 atoms): 299 to 307 s each on 16 vCPUs (AMD EPYC).", "r²SCAN+rVV10 single point of a clean slab, with the search for lower states, in the DFT code (68 atoms): 851 s on 16 vCPUs (AMD EPYC 9755).", "r²SCAN+rVV10 states of a free atom in the DFT code (1 atoms): 32 s on 8 vCPUs (AMD EPYC).", "r²SCAN+rVV10 points that settle a minimum, and its search for lower states, in the DFT code, 4 runs (69 atoms): 840 to 4,433 s each on 16 vCPUs (AMD EPYC 9755, Intel Xeon, Intel Xeon 6975P-C, Intel Xeon Platinum 8488C).", "r²SCAN+rVV10 points that settle a saddle, and its search for lower states, in the DFT code, 8 runs (69 atoms): 1,454 to 15,081 s each on 16 vCPUs (AMD EPYC, Intel Xeon, Intel Xeon 6975P-C, Intel Xeon Platinum 8488C).", "r²SCAN+rVV10 single points that steer the search in the DFT code, 9 runs (69 atoms): 235 to 2,588 s each on 16 vCPUs (AMD EPYC, AMD EPYC 9755, Intel Xeon)."]}